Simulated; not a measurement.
{"material": "amorphous In₉₁Mg₉ oxide", "nominal_atomic_percent": {"In": 37.07, "Mg": 3.67, "O": 59.27}, "how_its_cells_were_made": "The learned potential PET-MAD-S 1.6 cooled 6 melts of about 102 atoms (starting temperature 3000 to 3400 K) at 67 to 220 K/ps, with its pressure corrected to DFT's, to 45% of their starting temperature, and then to 300 K in a few ps. VASP, in r²SCAN+rVV10 without spin, then relaxed each glass's atoms and volume at 0 K. Springs kept the hot anions from pairing. So fast a quench leaves more disorder than a real glass has, and the composition may really crystallise or unmix.", "cell": "Number 5 of 6. One cell's values scatter about the glass's.", "atoms_in_the_cell": {"In": 38, "Mg": 4, "O": 61}, "structure": {"method": "A learned potential's quench, last relaxed in r²SCAN+rVV10 by our DFT code.", "cubic_cell_side_angstrom": 11.046, "positions_angstrom": {"In": [[9.98, 0.63, 10.48], [10.57, 3.63, 0.8], [5.3, 8.79, 6.73], [10.42, 2.04, 4.08], [6.53, 9.63, 0.77], [7.81, 6.74, 6.75], [0.81, 10.11, 4.34], [3.42, 8.21, 1.3], [6.15, 7.82, 3.62], [3.89, 10.25, 9.83], [10.35, 7.08, 3.68], [0.45, 8.36, 11.04], [4.96, 4.49, 4.88], [5.92, 6.89, 9.88], [4.29, 0.98, 6.61], [8.5, 8.95, 9.0], [2.59, 7.4, 5.67], [2.22, 3.38, 6.47], [1.62, 0.18, 1.25], [3.79, 10.23, 3.74], [7.69, 2.09, 1.01], [8.11, 4.31, 9.65], [2.34, 5.01, 0.28], [4.89, 3.84, 9.36], [1.58, 2.22, 9.38], [6.5, 1.09, 3.79], [8.56, 10.17, 5.49], [8.01, 4.38, 3.88], [2.71, 6.15, 8.56], [9.41, 9.97, 2.27], [2.07, 5.0, 3.51], [10.83, 7.81, 7.12], [8.43, 6.77, 1.09], [9.75, 1.45, 7.42], [10.19, 4.64, 6.78], [7.2, 3.0, 6.56], [5.05, 4.86, 1.66], [6.6, 0.94, 9.03]], "Mg": [[10.81, 5.88, 9.5], [4.4, 1.64, 0.79], [2.92, 2.12, 3.82], [1.24, 0.05, 6.93]], "O": [[1.47, 6.69, 10.32], [3.0, 1.0, 10.47], [9.75, 6.47, 5.7], [4.87, 8.54, 10.73], [7.64, 8.55, 2.29], [3.12, 5.31, 5.54], [0.56, 1.76, 0.33], [10.27, 7.82, 1.63], [9.48, 5.34, 10.94], [5.59, 2.29, 7.77], [9.1, 2.99, 2.45], [1.26, 3.13, 4.42], [4.96, 10.49, 7.98], [3.35, 6.24, 1.82], [6.56, 2.99, 4.54], [5.03, 9.19, 2.34], [3.82, 3.87, 3.12], [10.43, 8.08, 9.26], [2.48, 0.23, 5.08], [9.15, 2.58, 10.66], [8.35, 0.23, 3.74], [0.14, 0.6, 8.69], [6.68, 7.95, 8.13], [6.9, 5.07, 5.88], [5.33, 10.99, 5.03], [9.3, 3.4, 5.27], [5.96, 5.73, 3.42], [6.63, 5.68, 0.56], [0.34, 3.05, 7.31], [0.11, 0.46, 2.91], [5.95, 1.99, 2.03], [10.01, 9.1, 4.16], [0.84, 4.1, 10.07], [2.5, 1.37, 7.6], [3.99, 3.56, 0.3], [1.26, 6.8, 4.18], [3.61, 7.7, 7.5], [0.93, 4.71, 1.83], [2.31, 9.45, 0.0], [3.33, 0.86, 2.35], [7.82, 0.87, 6.59], [7.03, 8.4, 5.43], [6.43, 5.15, 8.73], [1.22, 9.07, 6.26], [8.2, 0.03, 0.89], [8.8, 5.96, 2.98], [10.79, 10.19, 0.6], [2.1, 9.36, 2.74], [4.29, 8.35, 4.86], [7.64, 8.15, 10.67], [9.17, 5.82, 8.22], [6.58, 2.75, 10.27], [5.59, 0.17, 10.75], [8.69, 3.16, 7.96], [9.1, 8.92, 7.03], [3.94, 2.67, 5.46], [4.09, 5.84, 10.06], [10.62, 0.47, 5.74], [0.88, 6.07, 7.52], [3.06, 4.03, 8.31], [8.44, 11.04, 9.11]]}}, "density": {"method": "The volume that VASP's r²SCAN+rVV10 gave after the learned potential's quench.", "known_error": "It was 4% from the measured density (root mean square) in 45 oxide glasses and dense films.", "g_per_cm3": 6.7}, "thermal_conductivity": {"method": "Calculated by the harmonic theory of Allen and Feldman, in r²SCAN+rVV10 without spin, by our plane-wave PAW DFT code. That relaxed the cell's atoms again at its volume, to 0.003 eV/Å, and found its force constants by perturbation theory, at 500 eV and Γ. They were interpolated to 4×4×4 wavevectors, with the long-ranged forces of the Born charges. A mode's diffusivity sums its couplings to the others by the heat flux, and we gave that sum's delta function a Gaussian's standard deviation of 0.99 meV, which is four spacings of the lower half of the modes. The modes have Bose–Einstein statistics, and the structure is frozen at every temperature. Anharmonicity, the long free paths of sound waves, any electrons' heat and a film's interfaces are left out.", "known_error": "It usually reads low, and it failed its check on films. For about 55 bulk oxide glasses at room temperature, it gave a median 0.8 of the measured value, and 0.65 to 1.1 for eight in ten. About a quarter of those were measured as diffusivities, which we multiplied by our own heat capacities. For 19 oxide and nitride films the median was 0.8 too, but that range was 0.5 to 1.6, and it predicted the changes between one laboratory's films no better than assuming none. In–Zn and In–Ga–Zn oxides read 0.45 to 0.75, and no oxide of Hf or Zr could be checked. Other temperatures are nearly unchecked, and the cold values can be much lower still, as Si₃N₄'s was at 100 K.", "cautions": ["Some of these results are doubtful; see the notes after them."], "at_300_k_w_per_m_k": 0.829, "along_x_y_and_z_at_300_k_w_per_m_k": [0.836, 0.766, 0.885], "by_temperature_w_per_m_k": {"100 K": 0.455, "150 K": 0.604, "200 K": 0.709, "250 K": 0.78, "300 K": 0.829, "400 K": 0.887, "500 K": 0.917, "600 K": 0.935}, "notes_on_the_results": {"cautions": ["In this cell, the Bragg reflections are near or over our limit for a glass, so there may be some crystalline order."]}}, "dielectric_response": {"method": "Perturbation theory in r²SCAN+rVV10 by our DFT code, on a shifted 2×2×2 mesh, with the ions' part from the harmonic modes at Γ. One soft mode can dominate that part in a cell.", "known_error": "These weren't themselves checked against measurements. In 356 oxide cells both constants were a median 2% above those of a method in VASP, whose static constant erred by about 25% against measured oxides. That one was 1.6 to 1.8 times too high for five of nine films with much La or Zr, and only 0.4 to 0.6 of the four highest measured constants, those of Nb₂O₅, SrTa₂O₆, LaLuO₃ and a bismuth borate.", "electronic_dielectric_constant": 4.45, "static_dielectric_constant": 16.1, "mean_born_charges_e": {"In": 3.24, "Mg": 2.1, "O": -2.16}}, "notes_on_the_results": {"remarks": ["3 of the 6 melts showed Bragg peaks at first, and ended amorphous only when cooled again, faster."]}, "run_times": ["r²SCAN+rVV10 relaxation, perturbation theory with a field and Allen–Feldman sums in our DFT code (103 atoms): 924 s on 16 vCPUs (Intel Xeon)."]}